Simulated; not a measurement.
{"formula": "Zr2TiAuN", "space_group": "P4/mmm", "property": "optical response and colour of a metal", "method": {"name": "r²SCAN", "program": "dft", "known_error": "In our tests on 21 metals, its reflectance near 633 nm missed the measured one by 4 percentage points in the median, but by 19 to 28 in copper, TiN and AuAl₂, and in an earlier test by 38 in VN."}, "notes": ["The spectrum is that of independent particles, without local fields or spin–orbit coupling. The free electrons' damping isn't calculated, but taken as 0.1 eV. The transitions between bands are smeared by 0.1 eV, and their lifetimes, which would smooth peaks and dips, are left out.", "A reflectance is a flat surface's at normal incidence, and the colour is that of its mirror reflection in daylight. They and ε are means over polarisations. The film is free-standing and has that mean ε, and the sunlight is AM1.5G. The sphere is far smaller than the wavelength, and a value for a range is a mean over photon energy.", "r²SCAN puts the filled d bands of Au too high, so any transitions from them begin too low, in a true metal by some tenths of an eV. These are the figures of the magnetic order that is given, and can change much with that order. The plasma energy and colour can be far off if the moments are false.", "The lowest plasmon is taken as the first energy at which ε₁ rises through zero with an ε₂ under 2, or under 5 if that zero is sharp. The strongest peak of energy loss can lie far higher. Over 8 eV ε₁ often grazes zero, so the plasmon can be many eV wide, and another zero could have counted. Its energy hasn't been tested against measurement.", "The remaining notes are on the crystal's structure and ground state.", "r²SCAN can give a metal moments that are too large, or that the real one lacks, and can choose the wrong order."], "structure": {"cell": {"a": 4.478, "c": 4.094}, "sites": [["Zr", "2e", 0, 0.5, 0.5], ["Ti", "1a", 0, 0, 0], ["Au", "1c", 0.5, 0.5, 0], ["N", "1b", 0, 0, 0.5]], "relaxed_in": "r²SCAN", "starting_structure": "a calculated one from the Alexandria database"}, "values": {"unscreened_plasma_energy_of_free_electrons_eV": 3.0, "least_unscreened_plasma_energy_over_polarisations_eV": 2.84, "polarisation_of_plasmon_and_onset": "across c", "lowest_plasmon_eV": 13.59, "interband_onset_eV": null, "reflectance_percent": {"450 nm": 52, "550 nm": 53, "633 nm": 52, "650 nm": 52}, "permittivity_at_633_nm": {"ε1": 2.5, "ε2": 21}, "interband_ε2": {"0.5 eV": 24, "0.75 eV": 29, "1 eV": 27, "1.25 eV": 26, "1.5 eV": 29, "2 eV": 21, "3 eV": 11, "5 eV": 6.9}, "colour_CIELAB": {"L*": 77, "a*": 1, "b*": 1, "C*": 1}, "sunlight_absorbed_by_an_opaque_piece_percent": 47, "daylight_through_a_10_nm_film_percent": 24, "width_of_hyperbolic_range_eV": 0.0, "absorption_of_a_small_sphere_in_water_um2_per_um3": {"400 to 700 nm": 16, "700 to 1350 nm": 4.5}, "mean_interband_ε2_from_800_to_2500_nm": 27}, "ground_state": {"method": "r²SCAN", "program": "dft", "energy_above_hull_meV_per_atom": 35, "magnetic_order": "antiferromagnetic"}, "notes_on_the_results": {"notes": ["The free electrons' plasma energy is 3.00 eV (3.1 across c and 2.8 along c). The plasmon is given for light polarised across c, where the crystal conducts best. That polarisation's ε₁ first rises through zero at 0.53 eV, but with an ε₂ of 32 that is too damped to count as a plasmon. The lowest zero that is sharp, or has little loss, is the plasmon at 13.59 eV.", "Up to 8 eV, the mean ε₂ of the transitions between bands has local peaks of 30 at 0.8 eV and 10 at 5.9 eV. For light polarised across c, the ε₂ of the transitions between bands is already over 1 at 0.3 eV, the lowest energy that is looked at, so no onset is given. A clear window, in which it stays under 1 just above the plasmon, is looked for only where the plasmon lies under 5 eV.", "At 633 nm, by axis, ε is 1.3 + 24i across c and 4.8 + 15i along c. Depending on the polarisation, it reflects 56% across c and 45% along c, a contrast of 11 points.", "The absorption of a small sphere of it in water has no strong, clear peak between 0.5 and 5 eV, but rises to 48 μm² per μm³ by 5 eV. The sphere's plasmon needs ε₁ near −3.5 and a small ε₂.", "From 2.03 eV to 2.71 eV, ε₁ is negative for one polarisation and positive for another, and that is the widest of several such stretches. But to count as hyperbolic it has to be larger in size than ε₂ in both, and no such range is 0.05 eV wide. Within that stretch it comes nearest at 2.28 eV, where ε is −2.8 + 18i across c and 5.9 + 18i along c."]}, "run_times": {"this_property": ["r²SCAN single point with independent-particle optics (10 atoms, 512 k-points, 142 bands, k·p interpolation between the k-points, spin-polarised): 1.8 min on 16 vCPUs (AMD EPYC)."]}}